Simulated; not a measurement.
{"formula": "Zr2Ni2InSb", "space_group": "I-42d", "property": "large polarons", "method": {"name": "r²SCAN, by Fröhlich's model and Feynman's solution of it, from the band masses, the Born charges and the vibrations at Γ", "program": "dft", "known_error": "In our tests on six simple semiconductors and halides, the electrons' coupling lay within 20% of the value that follows from measurements in five (listed by Devreese, arXiv:cond-mat/0004497) and was half of it in CuCl (whose measured phonon we took from memory), and holes, edges of d or f bands and compounds of Pb, Bi or Po weren't tested."}, "notes": ["Spin–orbit coupling is left out. Where an edge is made of the levels of In or Sb, other than s levels, it can change that carrier's mass severalfold, and the other values change with the mass.", "Masses are in electron masses, at the polar phonons' energy from each band edge, and α is the Fröhlich coupling. The model leaves out short-range forces, which can trap a carrier whatever its α.", "Here k is in the reciprocal vectors of the cell that is given.", "The remaining notes are on the crystal's structure and ground state.", "In an intermetallic compound, boride, carbide or silicide of a transition metal, the gap in r²SCAN can be too wide as well as too narrow."], "caution": "Some of these results are doubtful; see the notes after them.", "values": {"electron_frohlich_coupling": null, "electron_polaron_binding_meV": null, "electron_polaron_mass_m_e": null, "hole_frohlich_coupling": null, "hole_polaron_binding_meV": null, "hole_polaron_mass_m_e": null, "mean_longitudinal_polar_phonon_meV": 31}, "structure": {"cell": {"a": 6.107, "c": 12.239}, "sites": [["Zr", "8c", 0, 0, 0.2459], ["Ni", "8d", 0.2598, 0.25, 0.125], ["In", "4a", 0, 0, 0], ["Sb", "4b", 0, 0, 0.5]], "relaxed_in": "r²SCAN", "starting_structure": "a calculated one from the Open Quantum Materials Database"}, "ground_state": {"method": "r²SCAN", "program": "dft", "energy_above_hull_meV_per_atom": 0, "magnetic_order": "none"}, "notes_on_the_results": {"notes": ["ε∞ is 20.90 and ε₀ is 26.6, and 1/ε∞ − 1/ε₀, as a mean over directions, is 0.0102. The longitudinal polar modes that screen most lie at about 31 meV.", "Electrons, at Γ: the conductivity mass is 0.57, and α uses ⟨√m⟩² = 0.63. Summed over the polar modes, α is 0.17, and with a mean phonon of 31 meV the length √(ħ/2mω) is 13.9 Å. The polaron is bound by 5.3 meV, and its mass is 0.59. With the band's anisotropy, the coupling is taken to add to the polaron's mass as α = 0.20 would in a round band. By direction and band, the masses run from about 0.41 to 2.0 or more, so one mass stands for them only roughly. None of these numbers for the electrons counts as a value, since in r²SCAN another valley at a point near k = (0.12, 0, 1), or a flat stretch of the band, lies within 0.05 eV of their edge, and the model leaves that out.", "Holes, at Γ: the conductivity mass is 1.6, and α uses ⟨√m⟩² = 1.7, over 3 bands. Summed over the polar modes, α is 0.28, and with a mean phonon of 31 meV the length √(ħ/2mω) is 8.5 Å. The polaron is bound by 8.7 meV, and its mass is 1.7. With the band's anisotropy, the coupling is taken to add to the polaron's mass as α = 0.32 would in a round band. By direction and band, the masses run from about 0.37 to 8.7 or more, so one mass stands for them only roughly. None of these numbers for the holes counts as a value, since in r²SCAN another valley at the zone-boundary point k = (0, 0, 1), or a flat stretch of the band, lies within 0.05 eV of their edge, and the model leaves that out.", "With so narrow a calculated gap, ε∞ and a light band's mass can be far off, and the polarons' values with them."]}, "run_times": {"this_property": ["r²SCAN DFPT Γ-point phonons, permittivity and Born charges with their ground state (12 atoms, 200 k-points, further k-points of its own for the field's response): 2.7 min on 16 vCPUs (AMD EPYC).", "r²SCAN single point with band energies, 3 runs (12 atoms, 5×5×5 k-mesh): from 13 s (bands at 3 k-points) to 28 s (bands at 49 k-points) on 4 vCPUs (AMD EPYC), summing to 63 s.", "Together these used 48 vCPU-minutes."]}}